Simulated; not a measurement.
{"formula": "RbBe2PuCl8", "space_group": "R-3", "property": "band gap", "method": {"name": "HSE06, without phonons or spin–orbit coupling", "program": "dft", "known_error": "We have no test on such magnets, and in our tests on four magnetic dioxides of actinides HSE06 missed the measured gap by 0.3 eV on average."}, "notes": ["Spin–orbit coupling, which is left out, splits a partly filled f shell, and may change this gap markedly.", "Coordinates of k are in the reciprocal axes of the conventional cell.", "The remaining notes are on the crystal's structure and ground state.", "A partly filled 5f shell has several states in r²SCAN, and a calculation can end in one that is up to 0.1 eV per atom above the lowest, with another gap and another ranking of the magnetic orders.", "r²SCAN puts the filled 5f levels of plutonium too high and the empty ones too low, so the real gap may be much wider than r²SCAN's, as it was by 1.5 to 2 eV in our tests of three dioxides.", "r²SCAN+rVV10 can choose the wrong magnetic order, or give one to a crystal that really has none."], "caution": "The crystal's structure or ground state is in some doubt; see the notes after the results.", "values": {"band_gap_eV": 3.63, "gap_type": "direct", "valence_top_at": "zone-boundary point k = (0, 0.5, 1)", "conduction_bottom_at": "zone-boundary point k = (0, 0.5, 1)", "least_direct_gap_eV": 3.63, "band_gap_with_spin_orbit_eV": null}, "structure": {"cell": {"a": 6.157, "c": 27.148}, "sites": [["Rb", "3a", 0, 0, 0], ["Be", "6c", 0, 0, 0.2547], ["Pu", "3b", 0, 0, 0.5], ["Cl", "6c", 0, 0, 0.3257], ["Cl", "18f", 0.0171, 0.3208, 0.7732]], "relaxed_in": "r²SCAN+rVV10", "starting_structure": "a calculated one from the Alexandria database"}, "ground_state": {"method": "r²SCAN+rVV10", "program": "dft", "energy_above_hull_meV_per_atom": 46, "band_gap_eV": 1.04, "band_gap_with_spin_orbit_eV": 0.91, "magnetic_order": "ferromagnetic", "kind_of_order_is_decided_in_this_method": false}, "notes_on_the_results": {"notes": ["Both edges belong to the majority spin.", "The conduction bands are as low at the zone-boundary point k = (0.5, 0, 0.5), to within 0.01 eV.", "HSE06 with spin–orbit coupling isn't set up here for magnets. The change that the coupling makes in r²SCAN+rVV10 would leave a gap of 3.50 eV, but what it does to this partly filled shell there needn't hold in HSE06.", "The remaining notes are on the crystal's structure and ground state.", "The ground state's moments on plutonium are the spins alone, without the orbital moments that spin–orbit coupling brings. The real moments on plutonium, and their order, may be quite different, or they may vanish.", "The magnetic order is undecided, since the lowest states are too close to rank with confidence.", "The gap depends on the order: in r²SCAN+rVV10 and on the same k-points, another state, with opposed spins and no net moment, has a gap that is 0.05 eV wider.", "A distortion to a lower symmetry strains the crystal by up to 0.3% and shifts atoms by up to 0.01 Å, which is averaged out in the structure that is given."]}, "run_times": {"this_property": ["HSE06 single point, 2 runs (12 atoms, 32 k-points, spin-polarised): 3.3 to 3.6 min each on 16 vCPUs (AMD EPYC).", "PBEsol+U single point, 2 runs (12 atoms, 12 k-points, spin-polarised): 16 s to 1.8 min each on 4 vCPUs (Intel Xeon).", "PBEsol+U search for the lowest filling of the orbitals (12 atoms, 12 k-points, spin-polarised, light settings): 2.3 min on 4 vCPUs (Intel Xeon).", "Together these used 2.1 vCPU-hours."]}}